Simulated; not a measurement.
{"formula": "CuGaTeS", "space_group": "Cc", "property": "lattice thermal conductivity", "of": {"temperature_K": 600}, "method": {"name": "the phonons' Boltzmann equation with three-phonon, four-phonon and isotope scattering, and wave-like tunnelling between branches, on forces from r²SCAN", "program": "The DFT code, phono3py 4.13 and FourPhonon 1.3, with our own scripts for the force constants", "known_error": "In our test of r²SCAN near 300 K on 7 crystals with such strongly damped phonons, it was typically a factor of 1.4 from the measured value, and mostly too low."}, "notes": ["Te and S are ordered here on sites with like surroundings, over which a real sample may mix them at random. The conductivity is the ordered model's. Scattering by disorder is left out, so the disordered alloy's may be several times lower, above all where it mixes unlike masses.", "The conductivity is a mean over directions, for the perfect lattice as it is at 0 K, whether or not that survives to this temperature.", "The force constants were fitted to the forces in 178 randomly displaced supercells, with Born charges found by perturbation theory with r²SCAN.", "The strongest bonds set the cubic forces' share, which says little of a loosely held atom.", "The carriers' medians are weighted by the heat that each mode carries, and that of the free path needn't be the product of the other two. These medians follow whichever modes still carry the heat, so more scattering can raise them.", "Branches are counted from the lowest at each wavevector.", "The phonons' mesh has 1,458 wavevectors, and a listed mode's share of the heat is that of all its equivalent wavevectors together. The modes nearest Γ also stand for the longer waves that the mesh misses, so their shares, and those of the lowest frequencies, depend on the mesh. The four-phonon rates are sampled at random, so the lifetime and share of a mode that is scattered mostly that way can be far off.", "Tunnelling between branches is in the conductivity, and is left out of the shares of the heat and of the medians.", "The grains' walls are taken to scatter every phonon. The values by axis within one grain have the bulk crystal's tunnelling.", "Wavevectors q are in the reciprocal axes of the conventional cell.", "The values leave out spin–orbit coupling.", "The remaining notes are on the crystal's structure and ground state.", "r²SCAN puts Cu's and Ag's filled d levels too high, so such a compound's gap is typically 0.6 to 1.1 eV too narrow, and can close."], "caution": "Some of these results are doubtful; see the notes after them.", "values": {"conductivity_W_per_m_K": 3.6, "conductivity_by_axis_W_per_m_K": {"a": 3.6, "b": 3.2, "c": 3.9}, "principal_conductivities_W_per_m_K": [3.2, 3.6, 4.0], "isotopically_pure_conductivity_W_per_m_K": 3.6, "conductivity_in_100_nm_grains_W_per_m_K": 2.0, "conductivity_by_axis_within_one_100_nm_grain_W_per_m_K": {"a": 2.0, "b": 1.9, "c": 2.2}, "frequency_below_which_heat_is_carried_in_100_nm_grains_cm-1": {"50%": 45, "90%": 87}, "percent_of_heat_by_the_lowest_three_branches_in_100_nm_grains": 84, "lattice_thermal_diffusivity_mm2_per_s": 2.0, "isochoric_heat_capacity_MJ_per_m3_K": 1.8, "heat_carriers": {"median_free_path_nm": 69, "median_speed_km_per_s": 2.3, "median_lifetime_ps": 29, "percent_of_heat_capacity_that_carries_half_the_heat": 0.6}, "frequency_below_which_heat_is_carried_cm-1": {"50%": 36, "90%": 62}, "percent_of_heat_by_frequency_cm-1": {"0 to 20": 18, "20 to 30": 18, "30 to 40": 24, "40 to 50": 18, "50 to 60": 12, "60 to 70": 3, "70 to 80": 1, "80 to 90": 1, "90 to 100": 1, "over 100": 5}, "percent_of_heat_by_branch": {"1": 39, "2": 29, "3": 22, "4": 1, "5": 1, "6": 1, "7 to 24": 6}, "modes_that_carry_the_most_heat": [{"branch": 3, "at": "q = (1/9, 1/9, −1/9)", "equivalent_wavevectors": 4, "frequency_cm-1": 33, "speed_km_per_s": 4.4, "lifetime_ps": 48, "percent_of_heat": 2.6}, {"branch": 3, "at": "q = (1/9, 0, 0)", "equivalent_wavevectors": 2, "frequency_cm-1": 27, "speed_km_per_s": 4.7, "lifetime_ps": 61, "percent_of_heat": 2.4}, {"branch": 1, "at": "q = (1/9, 0, −1/9)", "equivalent_wavevectors": 2, "frequency_cm-1": 12, "speed_km_per_s": 2.2, "lifetime_ps": 250, "percent_of_heat": 2.2}, {"branch": 3, "at": "q = (1/9, 1/9, 0)", "equivalent_wavevectors": 4, "frequency_cm-1": 33, "speed_km_per_s": 4.4, "lifetime_ps": 39, "percent_of_heat": 2.1}, {"branch": 3, "at": "q = (0, 0, 1/9)", "equivalent_wavevectors": 2, "frequency_cm-1": 28, "speed_km_per_s": 4.1, "lifetime_ps": 71, "percent_of_heat": 2.1}, {"branch": 1, "at": "q = (1/9, 1/9, 0)", "equivalent_wavevectors": 4, "frequency_cm-1": 17, "speed_km_per_s": 2.8, "lifetime_ps": 97, "percent_of_heat": 2.1}, {"branch": 1, "at": "q = (1/9, 0, 0)", "equivalent_wavevectors": 2, "frequency_cm-1": 13, "speed_km_per_s": 2.3, "lifetime_ps": 210, "percent_of_heat": 1.9}, {"branch": 3, "at": "q = (0, 1/9, 1/9)", "equivalent_wavevectors": 4, "frequency_cm-1": 38, "speed_km_per_s": 4.5, "lifetime_ps": 33, "percent_of_heat": 1.9}], "heat_capacity_weighted_anharmonic_linewidth_percent_of_frequency": 5.0, "that_linewidth_without_four_phonon_scattering_percent": 2.6, "cubic_forces_at_classical_thermal_displacements_percent_of_harmonic": 29, "four_phonon_percent_of_heat_carrying_phonons_scattering": 21, "tunnelling_percent_of_conductivity": 4}, "structure": {"cell": {"a": 8.021, "b": 8.025, "c": 6.854, "beta": 124.91}, "sites": [["Cu", "4a", 0, 0.1517, 0], ["Ga", "4a", 0.0433, 0.3916, 0.4996], ["Te", "4a", 0.1456, 0.1189, 0.7502], ["S", "4a", 0.1524, 0.3752, 0.2495]], "relaxed_in": "r²SCAN", "starting_structure": "a calculated one from the Open Quantum Materials Database"}, "ground_state": {"method": "r²SCAN", "program": "dft", "energy_above_hull_meV_per_atom": 40, "magnetic_order": "none"}, "notes_on_the_results": {"notes": ["The direction of the lowest principal value lies along b.", "The conductivity would be 28% higher without four-phonon scattering, and 1% lower in the relaxation-time approximation.", "Our own correction for the longest sound waves, which phono3py's mesh samples poorly, gives 13% of the conductivity.", "Tunnelling isn't calculated again for the mean values without four-phonon scattering, with one isotope of each element and in grains, but is held at 0.13 W/(m K).", "By the fitted force constants, the lowest optical mode at Γ is 70 cm⁻¹, moving the atoms mostly along a, with 47% of its kinetic energy on Cu, 39% on Te and 10% on Ga; and the lowest mode of the waves that double the cell, at q = (1, 0, 1/2), is 53 cm⁻¹, with 50% of its kinetic energy on Te, 31% on Cu and 15% on Ga.", "At 600 K its phonons are strongly damped. Heat then also shifts their frequencies, which is left out, and can change the value by a third or more.", "A separate calculation of its harmonic spectrum, by frozen waves, found no imaginary mode at its own wavevectors."]}, "run_times": {"this_property": ["Drawing of randomly displaced supercells: 1 s on 4 vCPUs (AMD EPYC).", "r²SCAN single point, 66 runs: from 11 s (40 atoms, 9 k-points) to 29 s (40 atoms, 12 k-points) on 16 vCPUs (AMD EPYC), summing to 16 min.", "r²SCAN single point, 116 runs: from 18 s (24 atoms, 9 k-points) to 61 s (24 atoms, 18 k-points) on 4 vCPUs (AMD EPYC), summing to 66 min.", "r²SCAN DFPT permittivity and Born charges with their ground state (8 atoms, 128 k-points, further k-points of its own for the field's response): 2.3 min on 16 vCPUs (AMD EPYC).", "phono3py and FourPhonon, phonon Boltzmann transport with three-phonon scattering and randomly sampled four-phonon processes, after a fit of force constants to given forces (8 atoms, 1,458 three-phonon q-points): 4.6 min on 16 vCPUs (AMD EPYC).", "Together these used 10 vCPU-hours."]}}